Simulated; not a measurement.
{"formula": "GeNbTe4", "space_group": "Cmc2_1", "property": "electric field gradients and quadrupole couplings", "method": {"name": "r²SCAN+rVV10", "program": "dft", "known_error": "In our tests on 74 crystals, 83 quadrupole couplings of various elements lay typically 10% from the measured ones, and within 25% four times in five, though small ones can be far off."}, "notes": ["The gradients are for atoms at rest. Vzz is the tensor's principal value of largest size. A coupling is the size of eQVzz/h, for the isotope's tabulated quadrupole moment Q (Stone, IAEA, INDC(NDS)-0833, 2021). A site's number counts its element's sites in the structure's order.", "Spin–orbit coupling is left out, which can move the gradients at and beside Te. In our tests it moved some heavy elements' by next to nothing, and Bi's in Bi₂Se₃ by over half.", "At Ge, Te1, Te2, Te3 and Te4, a coarser mesh of k-points may change the gradient by up to a quarter, or by 0.04 × 10²¹ V/m² where it is small."], "caution": "The crystal's structure or ground state is in some doubt; see the notes after the results.", "structure": {"cell": {"a": 3.833, "b": 16.19, "c": 10.888}, "sites": [["Ge", "4a", 0, 0.2322, 0], ["Nb", "4a", 0, 0.3504, 0.1838], ["Te", "4a", 0, 0.0238, 0.7353], ["Te", "4a", 0, 0.1121, 0.4961], ["Te", "4a", 0, 0.2745, 0.7614], ["Te", "4a", 0, 0.3802, 0.4574]], "relaxed_in": "r²SCAN+rVV10", "starting_structure": "a calculated one from the Alexandria database"}, "values": {"sites": {"Ge": {"Vzz_1e21_V_per_m2": -10.3, "asymmetry": 0.41, "isotope": "73Ge", "quadrupole_coupling_size_MHz": 48.7, "highest_NQR_line_MHz": 8.0}, "Nb": {"Vzz_1e21_V_per_m2": -4.22, "asymmetry": 0.19, "Vzz_axis": "towards a neighbouring Ge", "isotope": "93Nb", "quadrupole_coupling_size_MHz": 32.6, "highest_NQR_line_MHz": 5.42}, "Te1": {"Vzz_1e21_V_per_m2": 27.0, "asymmetry": 0.04}, "Te2": {"Vzz_1e21_V_per_m2": 11.7, "asymmetry": 0.02}, "Te3": {"Vzz_1e21_V_per_m2": 23.3, "asymmetry": 0.56}, "Te4": {"Vzz_1e21_V_per_m2": -27.6, "asymmetry": 0.36}}}, "ground_state": {"method": "r²SCAN+rVV10", "program": "dft", "energy_above_hull_meV_per_atom": 57, "magnetic_order": "none"}, "notes_on_the_results": {"notes": ["By Löwdin's projections, Nb's d orbitals hold 4.29 electrons, and dxy + dx²−y² − (dxz + dyz)/2 − dz² is −0.22, with z along the axis of Vzz. These counts move charge from anions to cations, so they compare only between sites with like neighbours, and to about 0.03 electron. A positive imbalance makes Vzz more positive, but uneven p orbitals, which aren't counted, often outweigh it.", "The remaining notes are on the crystal's structure and ground state.", "Started from a learned potential's guess instead, DFT relaxes the crystal into another form, with space group Cmc2_1 and 28.74 Å³ per atom, which is 5 meV per atom lower."]}, "run_times": {"this_property": ["r²SCAN+rVV10 single point with electric field gradients, 2 runs (12 atoms): 16 s (270 k-points) and 55 s (640 k-points) on 16 vCPUs.", "r²SCAN+rVV10 single point (12 atoms, 270 k-points): 57 s on 16 vCPUs (Intel Xeon).", "Together these used 34 vCPU-minutes."]}}